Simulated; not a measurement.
{"formula": "CsBa2BiO5", "space_group": "Immm", "property": "relaxed structure and formation energy", "method": {"name": "r²SCAN", "program": "dft", "known_error": "On oxides and halides in our tests, it missed measured formation enthalpies by 0.07 eV per atom and volumes by 1% on average. Its competing phases and elements may have used any of our builds. Put on one zero, their energies agreed within 0.13 meV per atom in nine of ten, but about one magnetic run in fifty ended in another state."}, "notes": ["A learned potential took the relaxation's first steps, and DFT finished it. No distortion of lower symmetry was looked for, except any that an order of spins or orbitals brings, so the crystal may be unstable against one.", "The values with spin–orbit coupling rest on a further run, with no atom moved. All the others leave it out. In our tests on four compounds of Pb, formation energies lay 0.12 eV per atom below measured enthalpies on average without the coupling, and 0.03 below with it.", "The hull is built from a list of measured and predicted phases of these elements, in the same method. Most of those were relaxed by a learned potential and then loosely by DFT, which in a few left the potential's cell as it was.", "Without spin–orbit coupling, which lowers free atoms of Tl, Pb, Bi and Po, the cohesive energy is too high.", "A label such as O1 counts that element's sites, in the structure's order.", "The formation energy is relative to bcc Cs, bcc Ba, rhombohedral Bi and O₂ molecules.", "Our list of phases has no other structure of this formula, so none was compared.", "The gap in r²SCAN is typically 20 to 30% too narrow, by our tests."], "values": {"formation_energy_eV_per_atom": -2.07, "energy_above_hull_meV_per_atom": 0, "cohesive_energy_eV_per_atom": 4.43, "band_gap_eV": 1.9, "gap_is_direct": false, "least_direct_gap_eV": 2.0, "density_g_per_cm3": 6.6, "volume_Å3_per_atom": 19.47, "magnetic_order": "none", "formation_energy_with_spin_orbit_eV_per_atom": -2.02, "band_gap_with_spin_orbit_eV": 1.93, "least_direct_gap_with_spin_orbit_eV": 2.03, "dimensions_of_bonding": 3, "is_polar": false, "nearest_neighbours_Å": {"Bi–O": 2.11, "Ba–O": 2.6, "Cs–O": 3.3}, "neighbours": {"Cs": "10 O (8 at 3.30 and 2 at 3.35 Å)", "Ba": "7 O (2 at 2.60, 1 at 2.72 and 4 at 2.84 Å)", "Bi": "6 O (4 at 2.11 and 2 at 2.17 Å) [BiO₆ octahedron, angles 84 to 96°]", "O1": "2 Bi at 2.17 Å (180° apart), 2 Ba at 2.72 Å and 2 Cs at 3.35 Å", "O2": "1 Bi at 2.11 Å, 3 Ba (1 at 2.60 and 2 at 2.84 Å) and 2 Cs at 3.30 Å"}, "shortest_distances_of_other_pairs_Å": {"Ba–Bi": 3.48, "Cs–Ba": 3.96, "Cs–Bi": 3.99}, "lowest_mixture_of_other_formulas": [{"formula": "Ba4Bi2O9", "space_group": "P-1", "share_of_atoms": 0.556, "formation_energy_eV_per_atom": -2.152, "structure_is_by_analogy": true}, {"formula": "Cs3BiO3", "space_group": "P2_13", "share_of_atoms": 0.259, "formation_energy_eV_per_atom": -1.483, "structure_is_from": "the Materials Project"}, {"formula": "BaO2", "space_group": "I4/mmm", "share_of_atoms": 0.111, "formation_energy_eV_per_atom": -2.087, "structure_is_from": "the Materials Project"}, {"formula": "BaO", "space_group": "Fm-3m", "share_of_atoms": 0.074, "formation_energy_eV_per_atom": -2.759, "structure_is_from": "the Materials Project"}], "energy_above_that_mixture_meV_per_atom": -54}, "structure": {"cell": {"a": 4.344, "b": 6.692, "c": 12.056}, "sites": [["Cs", "2a", 0, 0, 0], ["Ba", "4j", 0.5, 0, 0.2745], ["Bi", "2c", 0.5, 0.5, 0], ["O", "2d", 0.5, 0, 0.5], ["O", "8l", 0, 0.2117, 0.3698]], "relaxed_in": "r²SCAN", "before_relaxation": {"source": "a guess, made by putting other elements into another crystal's structure, and relaxing or resizing it with learned potentials", "space_group": "Immm", "cell": {"a": 4.372, "b": 6.686, "c": 12.002}, "sites": [["Cs", "2a", 0, 0, 0], ["Ba", "4j", 0.5, 0, 0.2741], ["Bi", "2c", 0.5, 0.5, 0], ["O", "2d", 0.5, 0, 0.5], ["O", "8l", 0, 0.2116, 0.3688]]}}, "notes_on_the_results": {"notes": ["Through its 7 O, Ba shares faces with 2 Bi, edges with 6 Ba, and corners with 1 Ba and 2 Bi. Through its 6 O, Bi shares faces with 4 Ba, and corners with 4 Ba and 2 Bi (Bi–O–Bi 180°). That count leaves out Cs.", "The relaxed crystal is itself among the listed phases, one built by analogy with a form of RbBa₂BiO₅.", "No moments survive from a start with parallel spins.", "The band gap is indirect, from a point near k = (0.01, 0.53, 0) to Γ. The least direct gap lies at Γ. Here k is in the reciprocal axes of the conventional cell."]}, "run_times": {"relaxation_and_ground_state": ["The learned potential PET-MAD, first guess at the structure, which DFT may not use (9 atoms): 11 s on 4 vCPUs (AMD EPYC).", "r²SCAN single point, 3 runs (9 atoms): from 7 s (45 k-points) to 15 s (243 k-points) on 4 vCPUs (Intel Xeon), summing to 34 s.", "r²SCAN relaxation (9 atoms, 48 k-points, 6 steps): 14 s on 4 vCPUs (Intel Xeon).", "r²SCAN single point with band energies, 3 runs (9 atoms, 48 k-points): from 9 s (bands at 27 k-points) to 19 s (bands at 76 k-points) on 4 vCPUs (Intel Xeon), summing to 39 s.", "r²SCAN+SOC single point with band energies (9 atoms, 45 k-points, bands at 11 k-points): 19 s on 4 vCPUs (Intel Xeon).", "Together these used 7.8 vCPU-minutes."]}}